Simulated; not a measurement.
{"formula": "Sr5Mg", "space_group": "C2/m", "property": "orbital make-up of the electronic states", "method": {"name": "r²SCAN, with Löwdin's projections of the states", "program": "our DFT code", "known_error": "In our tests on 61 crystals, our DFT code and VASP agreed within 0.05 eV on a centre and 1 point on a share nine times in ten, but another choice of orbitals often changes a share by 10 to 60% of itself, and typically moves a centre by 0.1 eV, or by 0.3 for an early metal's d and 0.7 for a metal's p."}, "notes": ["Our DFT code projects the states on free atoms' orbitals, made orthogonal by Löwdin's method, and our own script averages over energy, so counts and shares are approximate."], "caution": "The crystal's structure or ground state is in some doubt; see the notes after the results.", "structure": {"cell": {"a": 14.664, "b": 4.347, "c": 10.301, "beta": 112.56}, "sites": [["Sr", "2a", 0, 0, 0], ["Sr", "4i", 0.3295, 0, 0.2073], ["Sr", "4i", 0.3633, 0, 0.6346], ["Mg", "2c", 0, 0, 0.5]], "relaxed_in": "r²SCAN", "starting_structure": "a calculated one from the Alexandria database"}, "values": {"shares_at_the_fermi_level_percent": null}, "ground_state": {"method": "r²SCAN", "program": "our DFT code", "energy_above_hull_meV_per_atom": 39, "magnetic_order": "ferromagnetic", "kind_of_order_is_decided_in_this_method": false}, "notes_on_the_results": {"notes": ["This analysis names no shell of its elements.", "A run for this analysis departs from the ground state's: a moment differs by 0.23 μB. So one of the two isn't converged, or they are in different states. For that reason its figures, which follow, don't count as the crystal's values. States at the Fermi level, per eV and per atom of each element: Sr 4d 0.878. So the states there are 75% Sr 4d and 25% in other orbitals. The d shell of Sr is wide enough to take in part of its neighbours' states, so its share can be too high. All the states, of both spins, per eV and atom: 0.971 at the Fermi level. Below it they average 1.171 over 0.3 eV and 0.783 over 1.5 eV, and above it 1.364 and 1.350. Within 1.5 eV of the Fermi level, and averaged over about 0.1 eV, that density is highest (1.52) at +0.40 eV. It is lowest (0.49) at −1.35 eV.", "The remaining notes are on the crystal's structure and ground state.", "Another structure of this formula, one from Alexandria in space group P4/mmm, lies 15 meV per atom below the crystal.", "DFT often gives a metal weak moments that the real one lacks, so this one's may not be real.", "In the search of magnetic orders, one start lost its moments as it relaxed, and ended about 11 meV per atom below the ground state that is given, in another structure. So the crystal has a lower form."]}, "run_times": {"this_property": ["Our DFT code, r²SCAN single point with density of states, 4 runs (6 atoms, 1,792-point k-mesh for the density of states, spin-polarised): from 1.8 min (324 k-points) to 12 min (1,014 k-points) on 16 vCPUs, summing to 22 min."]}}